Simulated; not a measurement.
{"title": "Dissociative adsorption, on bare Cu(110): ZnEt₂ dissociates at its bond to Et", "sort": "dissociative adsorption", "process": "Steps of this sort occur in chemical vapour and atomic layer deposition. These molecules and this surface are one of many combinations that were calculated for comparison, and need not be a working process.", "equation": "ZnEt₂ → ZnEt* + Et*", "notation": "A star marks what is bound to the surface. Et is ethyl.", "surface": "bare Cu(110)", "molecules": ["ZnEt₂, diethylzinc (DEZ)"], "series": [{"series": "on several surfaces: ZnEt₂ dissociates at its bond to Et", "what_changes": "the surface", "here": "bare Cu(110)"}], "method": {"slab": "The slab was cut from the bulk crystal, with 6 atomic layers. The lowest 2 are held at the bulk's places. The cell has r²SCAN+rVV10's own lattice constants. For this record DFT relaxed all but the 24 held atoms of the slab's 72 (Cu₇₂), in a periodic cell of 10.07 by 10.68 Å at 90° (1.08 nm²) that is 25 Å high.", "dft": "Plane-wave PAW DFT in our DFT code, with a cutoff of 510 eV (around which the plane waves fade out), a 4×4 mesh of k-points shifted from Γ by 0.5 and 0.5 of a step, Gaussian smearing of 0.2 eV and a dipole correction. Each gas is one molecule in a box, at the same cutoff. Structures were converged on r²SCAN+rVV10's own forces, to 0.03 eV/Å unless a doubt says otherwise, by our optimiser, in which a learned potential only chooses the next point. Each energy is then a single point with a search for lower electronic states, magnetic ones included. The values in rev-vdW-DF2 and RPBE are such single points on r²SCAN+rVV10's structures, and not those methods' own minima or saddles. RPBE has no dispersion term, so can put a state that dispersion binds, as it does a large adsorbed molecule, far too high.", "search": "Paths were searched with the potential PET-MAD (PET-MAD-S 1.6, learned from r²SCAN without spin), with D3(BJ) added. From 16 choices of reacting atoms it relaxed 224 poses with the bonds half made, tried to climb from 32 of them to saddles, and drove the bonds from 20 other starts, and found 13 paths, repeats included. The choices were of these sorts: over one Cu atom; with the molecule's Zn brought to a Cu atom bonded to seven Cu, and its C to a Cu atom bonded to seven Cu; with the molecule's Zn brought to a Cu atom bonded to seven Cu, and its C to a Cu atom bonded to eleven Cu; with the molecule's Zn brought to a Cu atom bonded to eleven Cu, and its C to a Cu atom bonded to seven Cu; with the molecule's Zn brought to a Cu atom bonded to eleven Cu, and its C to a Cu atom bonded to eleven Cu. A second learned potential made 188 further searches for saddles and relaxed 200 poses of the adsorbed gas. 7 of the lowest paths were then tried in DFT. The record gives one that runs downhill from the gas if there is one, and otherwise the lowest, preferring those without side reactions. Each saddle has a negative curvature in DFT, and was followed down on both sides. A lower path, or another reaction altogether, may exist. Any barrier between the gas and the path's start wasn't searched for in DFT.", "zero_point_terms": "They are harmonic, from the vibrations of 17 atoms at and around the reacting bonds, with all the others held. Each is for r²SCAN+rVV10's own states, and needn't suit a method whose value is between others.", "warnings": "The optimiser's points go through the program's interface for dynamics, which can warn of a trajectory's energy whenever the search jumps to an unrelated structure. A real change of electronic state at a given structure shows against its single point, and is then listed as a doubt."}, "known_errors": ["This sort of step missed our check against measurements. Against 10 barriers from the gas to the dissociation of H₂, CH₄ and NH₃ on elemental metals, derived from experiments, r²SCAN+rVV10 was off by 0.34 eV on average (55% of their mean size), and too low in 9. Of 24 differences over 0.3 eV between those cases, r²SCAN+rVV10 had the right sign in 24, and was off by 0.26 eV (35%) on average. Most of the references are for a rigid face, where ours relaxes. That of H₂ on Ru is on the way in from the gas, where ours is a later saddle. No precursor was checked.", "In 97 random steps of this kind, searched with one potential, a second search with twice the tries found a path more than 0.1 eV lower, or one with no barrier, in 16, where barriers averaged 0.9 eV. Three slower ones hadn't ended, and neither search can find a mechanism that wasn't among its routes.", "On our structures, mostly of non-metals, VASP's single points repeated 133 of r²SCAN+rVV10's barriers to 0.008 eV on average (1% of their mean size), and 159 reaction energies to 0.012 eV (1%). A finer k-mesh moved such values by under 0.01 eV on average (under 1%), and by 0.17 eV at most.", "Energies are electronic ones, extrapolated to no smearing, with no zero-point, thermal or entropy terms and no spin–orbit coupling. They hold for this slab and coverage, and the slab's size wasn't varied for this case."], "reacting_bonds": {"site_and_mechanism": "with the molecule's Zn brought to a Cu atom bonded to seven Cu, and its C to a Cu atom bonded to seven Cu (as the search began, since a pair that it drew together doesn't meet on the path)", "bonds_to_break": ["Zn73–C75"], "pairs_that_the_search_drew_together": ["Zn73–Cu67", "C75–Cu70"]}, "outcome": "One saddle was found on the path.", "values": [{"quantity": "barrier", "definition": "The energy of the saddle less that of the adsorbed complex. The path itself starts 0.03 eV above the latter, and no barrier between those two was calculated.", "eV": {"r²SCAN+rVV10": 0.17, "rev-vdW-DF2": 0.13, "RPBE": 0.1}, "agreement": "The slab's 2 methods with dispersion span 0.04 eV, or 24% of r²SCAN+rVV10's value.", "zero_point_term_to_add_eV": {"r²SCAN+rVV10": -0.03}}, {"quantity": "saddle's energy from the gas", "definition": "The energy of the saddle less that of the reactants apart. It's negative where the saddle lies below the gas's level.", "eV": {"r²SCAN+rVV10": -1.86, "rev-vdW-DF2": -1.25, "RPBE": 0.08}, "agreement": "The slab's 2 methods with dispersion agree on the sign, and span 0.61 eV, or 33% of r²SCAN+rVV10's value. RPBE, without dispersion, has the opposite sign to r²SCAN+rVV10.", "zero_point_term_to_add_eV": {"r²SCAN+rVV10": -0.05}}, {"quantity": "reverse barrier", "definition": "The energy of the saddle less that of the path's end.", "eV": {"r²SCAN+rVV10": 0.28, "rev-vdW-DF2": 0.32, "RPBE": 0.38}, "agreement": "The slab's 2 methods with dispersion span 0.04 eV, or 14% of r²SCAN+rVV10's value.", "zero_point_term_to_add_eV": {"r²SCAN+rVV10": -0.02}}, {"quantity": "adsorption energy", "definition": "The energy of the adsorbed complex less that of the reactants apart. It's negative where the gas binds, before it reacts. Only places near the reacting sites were searched.", "eV": {"r²SCAN+rVV10": -2.02, "rev-vdW-DF2": -1.38, "RPBE": -0.01}, "agreement": "The slab's 2 methods with dispersion agree on the sign, and span 0.64 eV, or 32% of r²SCAN+rVV10's value.", "zero_point_term_to_add_eV": {"r²SCAN+rVV10": -0.03}}, {"quantity": "reaction energy", "definition": "The energy of the path's end less that of the reactants apart. It's negative where the step releases energy. The product is the minimum in which this path ends, and may not be the lowest.", "eV": {"r²SCAN+rVV10": -2.14, "rev-vdW-DF2": -1.58, "RPBE": -0.3}, "agreement": "The slab's 2 methods with dispersion agree on the sign, and span 0.56 eV, or 26% of r²SCAN+rVV10's value. RPBE, without dispersion, has the same sign as r²SCAN+rVV10.", "zero_point_term_to_add_eV": {"r²SCAN+rVV10": -0.03}}, {"quantity": "reaction energy to the lowest product found", "definition": "The same equation's energy, to the lowest product of a separate search over sites and conformers, which a learned potential proposed and DFT relaxed. No path to that product was calculated. This case's series take this value. Its route or site, before it relaxed: with the molecule's Zn brought to a Cu atom bonded to eleven Cu, and its C to a Cu atom bonded to eleven Cu. In it Zn73 is bonded to C75, Cu60, Cu69, Cu68, Cu72 and Cu71; C82 is bonded to H86, H87, C81, Cu65 and Cu62.", "eV": {"r²SCAN+rVV10": -2.23, "rev-vdW-DF2": -1.69, "RPBE": -0.47}, "agreement": "The slab's 2 methods with dispersion agree on the sign, and span 0.54 eV, or 24% of r²SCAN+rVV10's value. RPBE, without dispersion, has the same sign as r²SCAN+rVV10."}], "rate_constants": {"about": "log₁₀ of rates in s⁻¹ over one saddle at one site, by harmonic transition-state theory. Each takes its method's energies, and r²SCAN+rVV10's quantum vibrations of the atoms that the zero-point terms cover, with those under 50 cm⁻¹ raised to that. The spread is that of the methods with dispersion. It isn't the whole error, since tunnelling, other paths, anharmonic motion and the other atoms' entropy are left out. None is given where a barrier is too low for the theory, or from a molecule that the method binds by under 3kT. They haven't been checked against measurements, and aren't rates of growth or etching.", "tables": [{"of": "From the adsorbed complex over the saddle. The molecule can desorb instead, so this doesn't rank gases by how readily they react.", "rates": [{"celsius": 100, "log10_per_second": {"r²SCAN+rVV10": 10.8, "rev-vdW-DF2": 11.3, "RPBE": null}, "spread_in_decades": 0.5}, {"celsius": 200, "log10_per_second": {"r²SCAN+rVV10": 11.2, "rev-vdW-DF2": 11.6, "RPBE": null}, "spread_in_decades": 0.4}, {"celsius": 300, "log10_per_second": {"r²SCAN+rVV10": 11.5, "rev-vdW-DF2": 11.8, "RPBE": null}, "spread_in_decades": 0.3}, {"celsius": 400, "log10_per_second": {"r²SCAN+rVV10": 11.7, "rev-vdW-DF2": 12.0, "RPBE": null}, "spread_in_decades": 0.3}]}, {"of": "Backwards from the path's end over the saddle.", "rates": [{"celsius": 100, "log10_per_second": {"r²SCAN+rVV10": 9.0, "rev-vdW-DF2": 8.4, "RPBE": 7.7}, "spread_in_decades": 0.6}, {"celsius": 200, "log10_per_second": {"r²SCAN+rVV10": 9.8, "rev-vdW-DF2": 9.3, "RPBE": 8.7}, "spread_in_decades": 0.5}, {"celsius": 300, "log10_per_second": {"r²SCAN+rVV10": 10.3, "rev-vdW-DF2": 9.9, "RPBE": 9.4}, "spread_in_decades": 0.4}, {"celsius": 400, "log10_per_second": {"r²SCAN+rVV10": 10.6, "rev-vdW-DF2": 10.3, "RPBE": 9.9}, "spread_in_decades": 0.3}]}]}, "notes": ["In the potential, 1 of the 13 paths that were found reached the product with no saddle."], "states": {"about": "All of these are r²SCAN+rVV10's, unless a key names another method. An atom's number is its place in the cell, and a bonded neighbour is any atom within about 1.3 times the sum of the covalent radii, which at a saddle can be a mere contact. Energies count from the surface before the step, with any arriving gas far away. An imaginary wavenumber is from DFT's curvature along a direction that the optimiser's model gave, so its size is a lower limit. Where a molecule has no bound empty level, its LUMO is a state of its box. A d band's centre is taken from 10 eV below the Fermi level to 5 eV above. The dipole is the whole cell's, and is positive where its positive end is on top.", "in_order": [{"state": "the surface before the step", "is": "a minimum", "bonded_neighbours_Å": {"Cu67": "Cu47 2.45, Cu59 2.46, Cu58 2.46, Cu56 2.46, Cu55 2.46, Cu70 2.52, Cu64 2.52", "Cu70": "Cu38 2.45, Cu49 2.46, Cu58 2.46, Cu50 2.46, Cu59 2.46, Cu67 2.52, Cu61 2.52"}, "bader_charges_e": {"Cu67": 0.0, "Cu70": 0.0}, "work_function_eV": 4.54, "d_band_centres_from_the_fermi_level_eV": {"Cu67": -2.46, "Cu70": -2.46}, "dipole_e_Å": -0.02}, {"state": "the arriving gas", "is": "a molecule of ZnC₄H₁₀", "lengths_Å": {"Zn73–C75": 1.93}, "bonded_neighbours_Å": {"Zn73": "C75 1.93, C82 1.93", "C75": "H80 1.10, H79 1.10, C74 1.53, Zn73 1.93"}, "bader_charges_e": {"Zn73": 0.78, "C75": -0.31}, "homo_lumo_gap_eV": {"r²SCAN+rVV10": 5.15}}, {"state": "the adsorbed complex", "is": "a minimum off the path, the lowest that was found with the gas whole, which may lie at another site", "energy_eV": -2.02, "lengths_Å": {"Zn73–C75": 2.08, "Zn73–Cu66": 2.44, "Zn73–Cu68": 2.44}, "bonded_neighbours_Å": {"Cu66": "C75 2.24, Zn73 2.44, Cu52 2.52, Cu55 2.52, Cu54 2.53, Cu69 2.53, Cu43 2.53, Cu57 2.54, Cu63 2.57", "Cu68": "C82 2.25, Zn73 2.44, Cu59 2.52, Cu56 2.52, Cu60 2.53, Cu48 2.53, Cu65 2.53, Cu57 2.54, Cu71 2.57", "Zn73": "C82 2.07, C75 2.08, Cu66 2.44, Cu68 2.44, Cu57 2.49, Cu69 2.59, Cu65 2.59", "C75": "H79 1.10, H80 1.11, C74 1.53, Zn73 2.08, Cu66 2.24"}, "bader_charges_e": {"Cu66": 0.15, "Cu68": 0.15, "Zn73": 0.62, "C75": -0.35, "sum over the atoms from the gas": -0.1}, "work_function_eV": 4.02, "dipole_e_Å": 0.26, "other_bonds_since_the_reactants": "Cu57–Zn73, Cu65–Zn73, Cu66–Zn73, Cu66–C75, Cu68–Zn73, Cu68–C82 and Cu69–Zn73 formed"}, {"state": "the path's start", "is": "a minimum", "energy_eV": -1.99, "lengths_Å": {"Zn73–C75": 2.07, "Zn73–Cu67": 2.45, "C75–Cu70": 4.12}, "other_bonds_since_the_reactants": "Cu59–Zn73, Cu67–C82, Cu68–Zn73, Cu70–Zn73, Cu71–Zn73 and Cu71–C75 formed"}, {"state": "the saddle", "is": "a saddle", "energy_eV": -1.86, "lengths_Å": {"Zn73–C75": 2.52, "Zn73–Cu67": 2.56, "C75–Cu70": 4.14}, "imaginary_wavenumber_per_cm": 64, "bonded_neighbours_Å": {"Cu67": "Cu55 2.49, Cu47 2.50, Cu58 2.50, Cu56 2.50, Cu59 2.52, Cu70 2.54, Cu64 2.54, Zn73 2.56", "Cu70": "Cu49 2.42, Cu38 2.43, Cu58 2.45, Cu50 2.46, Cu61 2.49, Cu59 2.53, Cu67 2.54, Zn73 2.57", "Zn73": "C82 2.01, Cu71 2.39, Cu59 2.46, Cu67 2.56, Cu68 2.56, Cu70 2.57", "C75": "H79 1.10, H80 1.11, C74 1.53, Cu71 2.03"}, "bader_charges_e": {"Cu67": 0.1, "Cu70": -0.02, "Zn73": 0.55, "C75": -0.26, "sum over the atoms from the gas": -0.13}, "work_function_eV": 4.13, "dipole_e_Å": 0.2, "other_bonds_since_the_reactants": "Cu59–Zn73, Cu68–Zn73, Cu71–Zn73 and Cu71–C75 formed"}, {"state": "the path's end", "is": "a minimum", "energy_eV": -2.14, "lengths_Å": {"Zn73–C75": 3.36, "Zn73–Cu67": 2.52, "C75–Cu70": 4.34}, "bonded_neighbours_Å": {"Cu67": "Cu55 2.43, Cu58 2.45, Cu47 2.45, Cu56 2.47, Cu59 2.51, Cu64 2.51, Cu70 2.52, Zn73 2.52", "Cu70": "Cu49 2.45, Cu58 2.45, Cu38 2.46, Cu59 2.49, Cu50 2.49, Cu67 2.52, Cu61 2.53, Zn73 2.66", "Zn73": "C82 1.98, Cu59 2.46, Cu68 2.51, Cu67 2.52, Cu71 2.63, Cu70 2.66", "C75": "H79 1.09, H80 1.12, C74 1.53, Cu71 2.09, Cu62 2.12"}, "bader_charges_e": {"Cu67": -0.04, "Cu70": 0.01, "Zn73": 0.46, "C75": -0.31, "sum over the atoms from the gas": -0.22}, "work_function_eV": 4.36, "dipole_e_Å": 0.08, "other_bonds_since_the_reactants": "Cu59–Zn73, Cu62–C75, Cu68–Zn73, Cu70–Zn73, Cu71–Zn73 and Cu71–C75 formed"}]}, "structures": {"about": "Positions in Å of the reacting groups and the atoms that hold them, with the vacuum along +z. The slab is periodic in its plane, so two bonded atoms may be printed a cell apart. The minima and saddles are r²SCAN+rVV10's.", "the path's start": "Cu38 5.04 -0.01 9.74; Cu47 2.51 -0.01 9.81; Cu49 6.31 -1.80 11.06; Cu50 6.30 1.79 11.08; Cu55 1.27 -1.77 11.09; Cu56 1.26 1.77 11.08; Cu58 3.78 -1.79 11.06; Cu59 3.78 1.78 11.00; Cu61 7.56 -0.01 12.22; Cu62 7.57 3.57 12.21; Cu64 -0.02 -0.01 12.21; Cu67 2.55 0.00 12.34; Cu68 2.48 3.59 12.17; Cu70 5.08 -0.03 12.17; Cu71 5.00 3.56 12.34; Zn73 3.78 1.78 13.49; C74 3.64 4.12 15.32; C75 4.69 3.31 14.56; H76 4.08 4.64 16.18; H77 3.18 4.87 14.67; H78 2.83 3.49 15.70; H79 5.23 2.62 15.22; H80 5.49 3.99 14.21; C81 3.93 -0.54 15.32; C82 2.87 0.25 14.56; H83 4.72 0.10 15.72; H84 3.49 -1.09 16.17; H85 4.41 -1.28 14.67; H86 2.08 -0.44 14.21; H87 2.32 0.94 15.22", "the saddle": "Cu38 5.03 -0.01 9.75; Cu47 2.51 -0.01 9.79; Cu49 6.31 -1.80 11.06; Cu50 6.30 1.77 11.07; Cu55 1.27 -1.77 11.10; Cu56 1.25 1.78 11.08; Cu58 3.77 -1.79 11.06; Cu59 3.78 1.78 11.01; Cu61 7.56 -0.01 12.21; Cu62 7.54 3.57 12.24; Cu64 0.00 0.00 12.21; Cu67 2.54 0.00 12.29; Cu68 2.50 3.57 12.20; Cu70 5.07 -0.05 12.17; Cu71 5.04 3.59 12.34; Zn73 3.89 1.83 13.47; C74 5.14 4.75 14.98; C75 5.61 3.48 14.28; H76 5.57 4.84 15.98; H77 5.44 5.64 14.41; H78 4.05 4.78 15.07; H79 5.40 2.60 14.91; H80 6.72 3.45 14.24; C81 4.24 -0.39 15.44; C82 3.18 0.51 14.81; H83 5.06 0.19 15.87; H84 3.81 -1.01 16.24; H85 4.68 -1.07 14.71; H86 2.35 -0.10 14.42; H87 2.70 1.17 15.54", "the path's end": "Cu38 5.03 0.01 9.77; Cu47 2.51 0.00 9.76; Cu49 6.29 -1.78 11.06; Cu50 6.29 1.77 11.07; Cu55 1.25 -1.80 11.07; Cu56 1.26 1.78 11.10; Cu58 3.77 -1.80 11.06; Cu59 3.78 1.80 11.10; Cu61 7.55 -0.02 12.21; Cu62 7.51 3.58 12.29; Cu64 -0.01 -0.01 12.22; Cu67 2.50 -0.05 12.21; Cu68 2.53 3.60 12.22; Cu70 5.02 -0.04 12.22; Cu71 5.09 3.58 12.36; Zn73 3.61 1.77 13.56; C74 5.92 4.96 14.77; C75 6.33 3.69 14.04; H76 6.23 4.94 15.82; H77 6.38 5.85 14.31; H78 4.84 5.12 14.74; H79 5.91 2.80 14.52; H80 7.43 3.54 14.18; C81 4.95 0.16 15.57; C82 3.87 1.23 15.44; H83 5.91 0.48 15.16; H84 5.13 -0.12 16.62; H85 4.67 -0.76 15.04; H86 2.91 0.86 15.81; H87 4.12 2.12 16.02"}, "run_times": ["search for the step's paths with the learned potential PET-MAD and D3(BJ) (87 atoms): 4,214 s on 16 vCPUs (AMD EPYC).", "first guesses at the step's saddles with the learned potential PET-MAD and D3(BJ) (87 atoms): 402 s on 16 vCPUs (AMD EPYC).", "searches for saddles and their ends with a learned potential, and not DFT, 3 runs (87 atoms): 44 to 225 s each on one shared H100.", "turning groups about their bonds, with no energies: 3 s on 4 vCPUs (AMD EPYC).", "relaxations with a learned potential, and not DFT, 2 runs (87 atoms): 52 to 61 s each on one shared H100.", "checks of the proposed structures with the learned potential PET-MAD and D3(BJ), 2 runs (87 atoms): 18 to 101 s each on 8 vCPUs (AMD EPYC).", "r²SCAN+rVV10 relaxation in our DFT code, with the learned potential PET-MAD choosing the steps (72 atoms): 149 s on 16 vCPUs (AMD EPYC).", "r²SCAN+rVV10 single point in our DFT code, with a search for lower electronic states (72 atoms): 811 s on 16 vCPUs (AMD EPYC).", "r²SCAN+rVV10 relaxation of a molecule in our DFT code, with the learned potential PET-MAD choosing the steps (15 atoms): 26 s on 8 vCPUs (AMD EPYC).", "r²SCAN+rVV10 single point of a molecule in our DFT code, with a search for lower electronic states (15 atoms): 30 s on 8 vCPUs (AMD EPYC).", "r²SCAN+rVV10 search for saddles and their ends in our DFT code, with the learned potential PET-MAD choosing the steps (87 atoms): 11,912 s on 32 vCPUs (Intel Xeon).", "r²SCAN+rVV10 single point in our DFT code, with a search for lower electronic states, 11 runs (87 atoms): 364 to 1,297 s each on 32 vCPUs (AMD EPYC, Intel Xeon).", "r²SCAN+rVV10 relaxation in our DFT code, with the learned potential PET-MAD choosing the steps, 8 runs (87 atoms): 163 to 730 s each on 32 vCPUs (AMD EPYC, Intel Xeon).", "search for the lowest product with the learned potential PET-MAD and D3(BJ) (87 atoms): 604 s on 16 vCPUs (AMD EPYC).", "rev-vdW-DF2 single point in our DFT code, with a search for lower electronic states (87 atoms): 351 s on 32 vCPUs (AMD EPYC).", "RPBE single point in our DFT code, with a search for lower electronic states (87 atoms): 771 s on 32 vCPUs (Intel Xeon).", "rev-vdW-DF2 single point of a molecule in our DFT code, with a search for lower electronic states (15 atoms): 25 s on 8 vCPUs (Intel Xeon).", "RPBE single point of a molecule in our DFT code, with a search for lower electronic states (15 atoms): 13 s on 8 vCPUs (Intel Xeon).", "rev-vdW-DF2 single point in our DFT code, with a search for lower electronic states (72 atoms): 458 s on 16 vCPUs (Intel Xeon).", "RPBE single point in our DFT code, with a search for lower electronic states (72 atoms): 594 s on 16 vCPUs (Intel Xeon).", "rev-vdW-DF2 single points on 3 structures in our DFT code, with a search for lower electronic states (87 atoms): 1,219 s on 32 vCPUs (AMD EPYC).", "RPBE single points on 3 structures in our DFT code, with a search for lower electronic states (87 atoms): 931 s on 32 vCPUs (Intel Xeon).", "r²SCAN+rVV10 force constants by finite differences in our DFT code, 3 runs (87 atoms): 2,529 to 5,229 s each on 32 vCPUs (AMD EPYC, Intel Xeon).", "r²SCAN+rVV10 force constants by finite differences in our DFT code (15 atoms): 472 s on 8 vCPUs (Intel Xeon).", "r²SCAN+rVV10 force constants by finite differences in our DFT code (72 atoms): 851 s on 16 vCPUs (Intel Xeon 6975P-C)."]}